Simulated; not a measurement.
{"formula": "Ba2LaInO5", "space_group": "Cmc2_1", "property": "spontaneous polarisation and its reversal", "method": {"name": "r²SCAN, by the Berry phase along a path from a relaxed non-polar structure, at 0 K", "program": "The DFT code, with our own scripts for that structure, the path, the branch and the barrier", "known_error": "In our tests on 22 ferroelectric phases, the polarisation at 0 K was typically 28% from the one measured at finite temperature and usually too high, by half or more in all five with barriers under 5 meV per atom. At worst it was 6.6 times the measured one in SrBi₂Ta₂O₉ and 3.5 times in Sn₂P₂S₆, or 1.9 and 2.3 times other published values, which we took up only after seeing those misses. No measurement tests the barrier or the field."}, "notes": ["The polarisation is the change from the reference, a non-polar structure halfway to the reversed crystal, on the one branch that the Berry phase follows over 6 points of a path from there to the crystal, which are interpolated and not relaxed. It is the charge that this route carries, and one that moves other atoms, or turns whole molecules, can give another size or the opposite sign.", "The reference was relaxed with its symmetry held, and is given with its own axes, origin and order of sites.", "The shifts of the crystal's sites run from the reference to the crystal, and are measured from the mean of the O atoms.", "The reference is the top of the path. Another route could be easier.", "The ideal field comes from the path's steepest slope of the energy against the polarisation, with the whole crystal turning over at once. Real crystals switch at far lower fields, by moving the walls between domains, if they don't break down first.", "Of three far references that were found, DFT was given only the two that a learned potential, PET-OMat, chose after relaxing each itself. No value here is the potential's.", "References were sought only in the crystal's primitive cell. An antipolar order that needs a larger cell wasn't tried, and could lie far lower, even below the crystal.", "The remaining notes are on the crystal's structure and ground state.", "The gap in r²SCAN is typically 20 to 30% too narrow, by our tests."], "caution": "Some of these results are doubtful; see the notes after them.", "values": {"spontaneous_polarisation_μC_per_cm2": 41.1, "switching_barrier_upper_bound_meV_per_atom": 70.8, "polar_well_depth_upper_bound_meV_per_atom": 70.8, "ideal_switching_field_upper_bound_MV_per_cm": 27.2, "its_components_along_the_axes_μC_per_cm2": {"c": 41.1}, "quanta_between_branches_μC_per_cm2": {"c": 58.2}, "shifts_along_the_polarisation_Å": {"Ba1": 0.52, "Ba2": 0.14, "La": 0.12, "In": 0.72, "O1": -0.22, "O2": 0.15, "O3": -0.08, "O4": 0.27, "O5": -0.13}, "reference_band_gap_eV": 1.53, "reference_energy_above_the_crystal_meV_per_atom": 70.8, "reference_structure": {"space_group": "Cmcm", "cell": {"a": 3.736, "b": 15.949, "c": 10.38}, "sites": [["Ba", "8f", 0, 0.3796, 0.0338], ["La", "4c", 0, 0.7268, 0.25], ["In", "4c", 0, 0.0109, 0.25], ["O", "4a", 0, 0, 0], ["O", "4c", 0, 0.5642, 0.25], ["O", "4c", 0, 0.8808, 0.25], ["O", "8f", 0, 0.2076, 0.1086]]}}, "structure": {"cell": {"a": 3.704, "b": 14.863, "c": 11.48}, "sites": [["Ba", "4a", 0, 0.1029, 0], ["Ba", "4a", 0, 0.1366, 0.3992], ["La", "4a", 0, 0.2174, 0.6815], ["In", "4a", 0, 0.4775, 0.2341], ["O", "4a", 0, 0.0491, 0.6519], ["O", "4a", 0, 0.2786, 0.043], ["O", "4a", 0, 0.3267, 0.3053], ["O", "4a", 0, 0.3774, 0.6946], ["O", "4a", 0, 0.4903, 0.91]], "relaxed_in": "r²SCAN", "starting_structure": "a calculated one from the Alexandria database"}, "ground_state": {"method": "r²SCAN", "program": "dft", "energy_above_hull_meV_per_atom": 53, "magnetic_order": "none"}, "notes_on_the_results": {"notes": ["The path has a gap at every point that was calculated.", "The search went on to far references, which take a large shear, or a shift of over 1.2 Å for some atom or 0.56 Å as a root mean square. Their paths' values are printed only for comparison, since a real crystal may well not switch by so long a route.", "A far one, in space group C2/c, lies 151 meV per atom above the crystal. Its unrelaxed path's barrier is 181 meV per atom, and it carries 17.1 μC/cm².", "A far one, in space group Cccm, lies 182 meV per atom above the crystal. Its unrelaxed path's barrier is 182 meV per atom, and it carries 41.1 μC/cm²."]}, "run_times": {"this_property": ["r²SCAN relaxation, 6 runs (18 atoms): from 5 s (48 k-points, 2 steps) to 35 s (45 k-points, 9 steps) on 16 vCPUs, summing to 80 s.", "r²SCAN single point, 2 runs (18 atoms): 33 s (120 k-points) and 33 s (144 k-points) on 4 vCPUs (Intel Xeon).", "r²SCAN single point (18 atoms, 135 k-points): 11 s on 16 vCPUs (AMD EPYC).", "r²SCAN single point with band energies, 4 runs (18 atoms): from 7 s (45 k-points, bands at 65 k-points) to 11 s (48 k-points, bands at 66 k-points) on 16 vCPUs, summing to 34 s.", "r²SCAN single point with band energies, 2 runs (18 atoms): 13 s (45 k-points, bands at 13 k-points) and 26 s (48 k-points, bands at 30 k-points) on 4 vCPUs (Intel Xeon).", "r²SCAN single point with Berry-phase polarisation, 7 runs (18 atoms, 147 k-points): 26 to 50 s each on 4 vCPUs (Intel Xeon), summing to 5.0 min.", "r²SCAN single point with Berry-phase polarisation, 18 runs (18 atoms, 147 k-points): 7 to 40 s each on 16 vCPUs, summing to 5.5 min.", "The learned potential PET-OMat, screening of polarisation-switching paths (18 atoms, 3 paths): 20 s on 4 vCPUs (Intel Xeon).", "Together these used 2.5 vCPU-hours."]}}